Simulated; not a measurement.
{"formula": "La2FeAuN", "space_group": "P4/mmm", "property": "magnetocrystalline anisotropy and orbital moments", "method": {"name": "r²SCAN with spin–orbit coupling, in the projected form, by second variation, summed by tetrahedra", "program": "dft", "known_error": "On 20 ferromagnetic metals in our tests, given their measured structures and orders, it had the measured easy direction for 16 and the anisotropy constant within a factor of two for 10, but another order can reverse its sign. r²SCAN has no unique form for spins that can tilt. On 60 random magnets with small cells, in the DFT code but with smearing, older PAW data and coarser k-meshes, the spin–orbit part in its multicollinear form, which we trust less, differed from the projected form's by a median of 21%, and had the other sign for 6. In the projected form, second variation came within 10% of self-consistent runs for 56 of the 58 of those that had both."}, "notes": ["With so heavy an element, second variation can be a third off a self-consistent result.", "The anisotropy is for 0 K, and includes the dipolar energy. We haven't tested the orbital moments against measurements.", "The remaining notes are on the crystal's structure and ground state.", "r²SCAN can give a metal moments that are too large, or that the real one lacks, and can choose the wrong order.", "r²SCAN puts the magnetic metals Cr, Fe and Co too low in energy beside many of their compounds, so this crystal's energy above the hull may be too high."], "values": {"anisotropy_constant_MJ_per_m3": 0.054, "anisotropy_energy_meV_per_magnetic_atom": 0.036, "easy_axis": "c", "hard_axis": "a", "direction_is_clear_of_the_k_point_error": false, "orbital_moments_μB": {"spins along c": {"Fe": 0.082, "Au": -0.003}, "spins along b": {"Fe": 0.039, "Au": -0.002}}}, "structure": {"cell": {"a": 5.321, "c": 3.695}, "sites": [["La", "2e", 0, 0.5, 0.5], ["Fe", "1a", 0, 0, 0], ["Au", "1c", 0.5, 0.5, 0], ["N", "1b", 0, 0, 0.5]], "relaxed_in": "r²SCAN", "starting_structure": "a calculated one from the Alexandria database"}, "ground_state": {"method": "r²SCAN", "program": "dft", "energy_above_hull_meV_per_atom": 93, "magnetic_order": "antiferromagnetic"}, "notes_on_the_results": {"notes": ["In the calculated order, spins are opposed in all of the Fe–Fe pairs at 3.70 Å and in 1/4 at 5.32 Å. The real crystal's pattern can be another.", "Spin–orbit coupling is added to the collinear state by second variation. In r²SCAN the spin moments within atomic spheres are Fe ±2.23; Au ±0.04 and 0.00 μB.", "The easiest direction comes out as c. Spins along b cost 0.036 meV per magnetic atom more, and along a, the hardest, 0.043. The barrier between the first two is K = 0.054 MJ/m³, to within about 0.097 from the k-points and how they are summed. K is too near its error, so which direction is easier isn't settled. The order has less symmetry than the crystal, and this is for the domain whose spins are reversed by the shortest step along b and kept by that along a.", "In meV per magnetic atom, the energy along b less that along c is made of +0.175 from spin–orbit coupling in second variation with smearing, −0.127 from removing the smearing and −0.012 from the dipolar fields between the atoms (without a sample's shape). Half the change in each element's spin–orbit energy is La −0.052, Fe +0.488, Au −0.200, N −0.006. That splits what two elements cause together equally between them, and would add up to the first part if second order were exact. The shares leave out what removing the smearing adds, so they are at best a rough guide to which element causes the anisotropy.", "Orbital moments are means over a site's atoms, projected on orthogonalised (Löwdin) atomic orbitals, in second variation, and positive where parallel to the atom's spin.", "The dipolar part is summed over the spin density of the run without spin–orbit coupling. It leaves out each atom's field on itself, taking an atom to be all the points that lie nearest to it. With touching spheres as the atoms, it would be −0.019 meV per magnetic atom, in place of −0.012.", "In its projected form, r²SCAN sees the spin density only along the direction that is being tested, so a tilt of the spins away from that direction has no exchange field.", "The finest k-mesh has 2,835 points. The directions' energies are summed on it by tetrahedra, which have no smearing but converge more slowly with the k-mesh. The density, the spin and orbital moments and the elements' shares have a Gaussian smearing of 0.1 eV. The PAW data and the cutoff, of 561 eV, are the defaults of the DFT code."]}, "run_times": {"this_property": ["r²SCAN single point (20 atoms, 105 k-points, spin-polarised): 3.4 min on 8 vCPUs (Intel Xeon).", "NumPy and SciPy, dipolar sum over the spin density: 45 s on 8 vCPUs (Intel Xeon).", "r²SCAN single point with force-theorem magnetic anisotropy, continued from the converged state, 2 runs (20 atoms, 105 k-points, spin-polarised): 14 min (840-point k-mesh for the non-self-consistent bands) and 24 min (2,835-point k-mesh for the non-self-consistent bands) on 8 vCPUs (Intel Xeon).", "Together these used 5.7 vCPU-hours."]}}